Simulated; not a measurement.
{"formula": "SrMgP3O2N5", "space_group": "P2_1/c", "property": "point defect", "of": {"defect": "Mn on Mg's site"}, "method": {"name": "HSE06 supercell at one k-point, with the atoms held where r²SCAN left them after a search in PBEsol, and corrected for its size", "program": "VASP 6.6.1, with our DFT code for the band gap and the permittivities, and pydefect 0.10.1 for the correction", "known_error": "Twelve levels of V to Ni in five semiconductors, none an oxide or halide, lay 0.2 eV too near the valence band on average and up to 0.75."}, "notes": ["Charges from +3 to −3 were calculated, in a supercell of 96 atoms whose images lie 9.6 Å apart. There, at one mean-value k-point, away from Γ, VASP relaxed 42 defect structures with PBEsol, and then, with r²SCAN, the best at each charge that the defect held. A relaxation stops, often at its first step in the second functional, once it is predicted to gain under 4 meV more in the first or 8 meV in the second, and that gain is counted. One that runs out of steps may have up to 50 meV left. The size correction (after Kumagai and Oba) uses a static permittivity of 9.3 to 10.6 by axis.", "Only the nearest neighbours are listed, so longer bonds may be left out.", "The remaining notes are on the crystal's structure and ground state.", "The gap in r²SCAN is typically 20 to 30% too narrow, by our tests."], "caution": "Some of these results are doubtful; see the notes after them.", "structure": {"cell": {"a": 6.942, "b": 6.622, "c": 13.954, "beta": 118.42}, "sites": [["Sr", "4e", 0.0188, 0.2457, 0.3935], ["Mg", "4e", 0.4797, 0.0065, 0.115], ["P", "4e", 0.2242, 0.2406, 0.7102], ["P", "4e", 0.2408, 0.7245, 0.9116], ["P", "4e", 0.4366, 0.5172, 0.1195], ["O", "4e", 0.2125, 0.0917, 0.1298], ["O", "4e", 0.2788, 0.55, 0.4502], ["N", "4e", 0.0142, 0.6997, 0.7992], ["N", "4e", 0.2295, 0.5822, 0.0029], ["N", "4e", 0.3243, 0.0239, 0.6971], ["N", "4e", 0.3911, 0.2046, 0.3381], ["N", "4e", 0.4478, 0.6889, 0.8898]], "relaxed_in": "r²SCAN", "starting_structure": "a calculated one from the Materials Project"}, "values": {"host_band_gap_eV": 5.62, "stable_charges": [1, 0, -1, -3], "transition_levels": [{"charges": "+1/0", "above_valence_band_eV": 1.01, "below_conduction_band_eV": 4.6}, {"charges": "0/-1", "above_valence_band_eV": 5.17, "below_conduction_band_eV": 0.44}, {"charges": "-1/-3", "above_valence_band_eV": 5.51, "below_conduction_band_eV": 0.1}]}, "ground_state": {"method": "r²SCAN", "program": "our DFT code", "energy_above_hull_meV_per_atom": 0, "magnetic_order": "none"}, "notes_on_the_results": {"notes": ["VASP then ran HSE06 on seven of the defect's structures and on the perfect cell, with the atoms held. Those are the states that were stable in r²SCAN or might become so, with any other spin that lay lowest in PBEsol but that neither of the two could hold, and the hybrid hasn't tested any other charge. The valence-band top is the perfect cell's highest level, moved by r²SCAN's step from its k-point to the true top, and the gap of 5.6 eV is HSE06's by our DFT code.", "As the Fermi level rises through the gap, the defect's charge goes from +1 to 0, then −1, then −3. (+1/0) lies 1.01 eV above the valence-band top and 4.60 eV below the conduction-band bottom. (0/−1) lies 5.17 eV above the valence-band top and 0.44 eV below the conduction-band bottom. (−1/−3) lies 5.51 eV above the valence-band top and 0.10 eV below the conduction-band bottom. It takes more than one electron at once (negative U), and there the charge −2 lies 0.71 eV higher.", "Counting from the valence-band top, the study from r²SCAN's energies, in the same gap, has (+2/+1) at 0.11 eV; (+1/0) at 1.46 eV; (0/−1) at 5.00 eV; (−1/−3) at 5.41 eV.", "At a charge of +1, with four unpaired electrons and 93% of the atoms' spin on one Mn, it has 3 N at 2.02 to 2.11 Å and 3 O at 2.08 to 2.35 Å, where Mg had 3 O at 2.04 to 2.27 Å and 3 N at 2.09 to 2.32 Å. At a charge of 0, with five unpaired electrons and 96% of the atoms' spin on one Mn, it has 3 O at 2.10 to 2.41 Å and 3 N at 2.12 to 2.30 Å, where Mg had 3 O at 2.04 to 2.27 Å and 3 N at 2.09 to 2.32 Å. At a charge of −1, with four unpaired electrons and 96% of the atoms' spin on one Mn, it has 2 O at 2.14 to 2.26 Å and 3 N at 2.20 to 2.27 Å, where Mg had 3 O at 2.04 to 2.27 Å and 3 N at 2.09 to 2.32 Å (of which 1 O is now 2.65 Å away), and lies 0.3 Å off the site. At a charge of −3, with four unpaired electrons and 96% of the atoms' spin on one Mn, it has 3 N at 1.99 to 2.34 Å, 1 P at 2.34 Å and 1 O at 2.36 Å, where Mg had 3 O at 2.04 to 2.27 Å and 3 N at 2.09 to 2.32 Å (of which 2 O are now 2.79 to 3.03 Å away), and lies 0.8 Å off the site, and one N atom has moved 1.2 Å off its site.", "In HSE06 some of the charge is in a band at a charge of +3, so that state is left out.", "Where Mn has a partly filled d or f shell, its levels are less sure, since its structures and spins come from semilocal functionals, and a hybrid too can misplace such a shell. That near the conduction-band bottom, and at so high a charge, (−1/−3) may not lie in the gap at all, given the error of the correction for the cell's size.", "In the study in r²SCAN, the last electron at a charge of −1 and −3 is bound hardly more deeply, if at all, than one that traps itself in the perfect crystal, which gains 0.66 eV with its self-interaction avoided. So it may belong or pass to the host, and those charges may not be stable. HSE06 often makes so wide a gap too narrow, by a few tenths of an eV or, in the widest, by over 2 eV, so levels may lie further from one edge or both than is given, and one just inside the true gap may be missed."]}, "run_times": {"this_property": ["Our DFT code, r²SCAN single point (48 atoms, 18 k-points): 12 s on 16 vCPUs (Intel Xeon).", "Our DFT code, HSE06 single point with band energies (48 atoms, 8 k-points, bands at 1 k-point): 92 s on 16 vCPUs (AMD EPYC).", "Our DFT code, r²SCAN single point with band energies (48 atoms, 36 k-points, bands at 4 k-points): 18 s on 16 vCPUs (Intel Xeon).", "Our DFT code, r²SCAN DFPT Γ-point phonons, permittivity and Born charges with their ground state (48 atoms, 18 k-points, further k-points of its own for the field's response): 2.3 min on 16 vCPUs (AMD EPYC).", "pydefect, finite-size charge corrections, 50 runs: 2 to 5 s each on 4 vCPUs, summing to 1.9 min.", "Its runs, timed or not, include those on the perfect crystal, and the semilocal search for the defect's structures."]}}